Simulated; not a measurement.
{"formula": "Y6C2SeS3", "space_group": "C2/m", "property": "relaxed structure and formation energy", "method": {"name": "r²SCAN", "program": "dft", "known_error": "On compounds other than oxides and halides in our tests, it missed measured formation enthalpies by 0.06 eV per atom and volumes by 1.6% on average. Its competing phases and elements may have used any of our builds. Put on one zero, their energies agreed within 0.13 meV per atom in nine of ten, but about one magnetic run in fifty ended in another state."}, "notes": ["A learned potential took the relaxation's first steps, and DFT finished it. No distortion of lower symmetry was looked for, except any that an order of spins or orbitals brings, so the crystal may be unstable against one.", "The hull is built from a list of measured and predicted phases of these elements, in the same method. Most of those were relaxed by a learned potential and then loosely by DFT, which in a few left the potential's cell as it was.", "In our tests the cohesive energies of 22 transition metals missed by 0.4 eV per atom on average, and a compound carries its elements' errors in proportion.", "The states at the Fermi level are averaged over about 0.1 eV.", "A label such as Y1 counts that element's sites, in the structure's order.", "The formation energy is relative to hcp Y (ferromagnetic in r²SCAN, unlike the real metal; the moments lower that metal by about 40 meV per Y atom), graphite, trigonal Se and orthorhombic S₈.", "Our list of phases has no other structure of this formula, so none was compared."], "values": {"formation_energy_eV_per_atom": -1.761, "energy_above_hull_meV_per_atom": 25, "cohesive_energy_eV_per_atom": 6.04, "band_gap_eV": 0.0, "states_at_fermi_level_per_eV_per_atom": 0.27, "unenhanced_sommerfeld_coefficient_mJ_per_K2_per_mol_of_atoms": 0.64, "density_g_per_cm3": 5.01, "volume_Å3_per_atom": 20.24, "magnetic_order": "none", "dimensions_of_bonding": 3, "is_polar": false, "nearest_neighbours_Å": {"Y–C": 2.46, "Y–S": 2.68, "Y–Se": 2.81}, "neighbours": {"Y1": "2 C at 2.53 Å, 3 S (1 at 2.72 and 2 at 2.93 Å), 1 Se at 2.84 Å and 5 Y (1 at 3.44 and 4 at 3.62 Å) [YC₂S₃Se octahedron, angles 81 to 97°]", "Y2": "3 C (1 at 2.54 and 2 at 2.59 Å), 3 S (1 at 2.88 and 2 at 2.90 Å) and 7 Y (1 at 3.44, 2 at 3.46 and 4 at 3.62 Å) [YC₃S₃ octahedron, angles 82 to 95°]", "Y3": "1 C at 2.46 Å, 3 S (2 at 2.68 and 1 at 2.93 Å), 2 Se at 2.81 Å and 4 Y at 3.62 Å [YCS₃Se₂ octahedron, angles 82 to 98°]", "C": "6 Y at 2.46 to 2.59 Å", "Se": "6 Y (4 at 2.81 and 2 at 2.84 Å)", "S1": "6 Y (4 at 2.68 and 2 at 2.88 Å)", "S2": "6 Y (1 at 2.72, 2 at 2.90 and 3 at 2.93 Å)"}, "lowest_mixture_of_other_formulas": [{"formula": "Y3CS2", "space_group": "C2/m", "share_of_atoms": 0.667, "formation_energy_eV_per_atom": -1.829, "structure_is_by_analogy": true}, {"formula": "Y6C2Se3S", "space_group": "C2/m", "share_of_atoms": 0.333, "formation_energy_eV_per_atom": -1.698, "structure_is_from": "Alexandria"}], "energy_above_that_mixture_meV_per_atom": 25}, "structure": {"cell": {"a": 16.786, "b": 3.795, "c": 7.84, "beta": 103.42}, "sites": [["Y", "4i", 0.1732, 0, 0.124], ["Y", "4i", 0.1759, 0, 0.5645], ["Y", "4i", 0.4822, 0, 0.729], ["C", "4i", 0.3313, 0, 0.6642], ["Se", "2a", 0, 0, 0], ["S", "2c", 0, 0, 0.5], ["S", "4i", 0.3384, 0, 0.165]], "relaxed_in": "r²SCAN", "before_relaxation": {"source": "a calculated one from the Alexandria database", "space_group": "C2/m", "cell": {"a": 16.83, "b": 3.803, "c": 7.86, "beta": 103.35}, "sites": [["Y", "4i", 0.1737, 0, 0.1245], ["Y", "4i", 0.1759, 0, 0.5647], ["Y", "4i", 0.4817, 0, 0.7289], ["C", "4i", 0.331, 0, 0.6637], ["Se", "2a", 0, 0, 0], ["S", "2c", 0, 0, 0.5], ["S", "4i", 0.3387, 0, 0.1646]]}}, "notes_on_the_results": {"notes": ["Through its 2 C, 1 Se and 3 S, Y1 shares edges with 12 Y, and corners with 6 Y (Y–C/S/Se–Y 171 to 180°). Through its 3 C and 3 S, Y2 shares edges with 12 Y, and corners with 6 Y (Y–C/S–Y 172 to 180°). Through its 1 C, 2 Se and 3 S, Y3 shares edges with 12 Y, and corners with 6 Y (Y–C/S/Se–Y 171 to 180°).", "No lower state came from starting with parallel spins."]}, "run_times": {"relaxation_and_ground_state": ["The learned potential PET-MAD, first guess at the structure, which DFT may not use (12 atoms): 10 s on 4 vCPUs (AMD EPYC).", "r²SCAN single point, 2 runs (12 atoms): 14 s (36 k-points, spin-polarised) and 17 s (162 k-points, light settings) on 4 vCPUs (AMD EPYC).", "r²SCAN single point, 3 runs (12 atoms): from 7 s (162 k-points, spin-polarised, light settings) to 13 s (392 k-points) on 16 vCPUs (AMD EPYC), summing to 29 s.", "r²SCAN relaxation (12 atoms, 160 k-points, 5 steps): 14 s on 16 vCPUs (AMD EPYC).", "r²SCAN single point with band energies (12 atoms, 192 k-points, bands at 282 k-points): 11 s on 16 vCPUs (AMD EPYC).", "Together these used 17 vCPU-minutes."]}}